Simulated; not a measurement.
{"formula": "KVO(PO4)", "space_group": "Pna2_1", "property": "orbital make-up of the electronic states", "method": {"name": "r²SCAN+U (U = 1 eV on V), with Löwdin's projections of the states", "program": "our DFT code", "known_error": "In our tests on eleven compounds of Cr to Ni, VASP's U, which acts on other orbitals than our DFT code's, gave the d states 1 to 9 points more of the valence edge, in one made the lowest empty state another band's, and moved the d states' centre up by up to 0.4 eV and the anion's p down by up to 0.6 in the five where those were compared, while another choice of orbitals often changes a share by 10 to 60% of itself."}, "notes": ["Our DFT code projects the states on free atoms' orbitals, made orthogonal by Löwdin's method, and our own script averages over energy, so counts and shares are approximate.", "A shell's centre is the mean energy of the middle 80% of its filled states, over all its element's atoms, and its marks are the means around their 10% and 90% points. Its count includes its share of the bonds, so a formally empty shell has one too.", "What a shell has below the lowest energy that is counted, as in the 2s bands of N, O and F, is left out, so its count can be short.", "Energies are from the valence-band top, and states are counted down to −12 eV, or −17 for K 3p. A shell may have gaps between its marks, so its centre is a mean and needn't be a level. Weight in a distant band can pull a mark far out, and the centre too.", "The U lowers the filled states of the shell that it acts on and raises the empty ones, so these figures depend on its size.", "The shares of the highest filled and the lowest empty state are means over any states that are degenerate with them. Those within 0.3 eV can differ, since a flatter band nearby can outweigh that state.", "The rest of the states lies in shells that aren't named, such as most elements' outer s, or in no orbital, as between the atoms. Most metals' empty p shells aren't projected on, so their neighbours' counts and shares take in part of that weight.", "The remaining notes are on the crystal's structure and ground state.", "r²SCAN+U can choose the wrong magnetic order, or give one to a crystal that really has none.", "A U can give moments to a compound with one d electron that really has none, as it does the metal SrVO₃, and VO₂, whose ions really pair."], "caution": "The crystal's structure or ground state is in some doubt; see the notes after the results.", "structure": {"cell": {"a": 12.765, "b": 6.371, "c": 10.496}, "sites": [["K", "4a", 0.1044, 0.2035, 0], ["K", "4a", 0.1243, 0.7787, 0.2551], ["V", "4a", 0.1258, 0.4945, 0.5655], ["V", "4a", 0.2473, 0.7712, 0.8128], ["P", "4a", 0.0027, 0.3333, 0.3039], ["P", "4a", 0.1807, 0.9976, 0.5499], ["O", "4a", 0.0094, 0.5262, 0.6843], ["O", "4a", 0.0179, 0.4788, 0.4188], ["O", "4a", 0.0929, 0.8103, 0.8203], ["O", "4a", 0.1008, 0.1957, 0.2831], ["O", "4a", 0.1112, 0.188, 0.5793], ["O", "4a", 0.1109, 0.8063, 0.5228], ["O", "4a", 0.2193, 0.5403, 0.6735], ["O", "4a", 0.2261, 0.4545, 0.4227], ["O", "4a", 0.2447, 0.4538, 0.1626], ["O", "4a", 0.2463, 0.5339, 0.9341]], "relaxed_in": "r²SCAN+U (U = 1 eV on V)", "starting_structure": "a measured one from the Crystallography Open Database"}, "values": {"filled_shells": {"K 3p": {"electrons_per_atom": 6.0, "centre_eV": -12.44, "lower_mark_eV": -12.6, "upper_mark_eV": -12.3}, "V 3d": {"electrons_per_atom": 2.9, "centre_eV": -3.54, "lower_mark_eV": -6.6, "upper_mark_eV": -0.2}, "P 3p": {"electrons_per_atom": 1.0, "centre_eV": -6.22, "lower_mark_eV": -7.1, "upper_mark_eV": -3.5}, "O 2p": {"electrons_per_atom": 5.0, "centre_eV": -3.91, "lower_mark_eV": -7.0, "upper_mark_eV": -1.8}}, "shares_within_0.3_eV_of_the_valence_band_top_percent": {"V 3d": 66, "O 2p": 31, "P 3p": 1, "the rest": 2}, "shares_within_0.3_eV_of_the_conduction_band_bottom_percent": {"V 3d": 78, "O 2p": 19, "P 3p": 1, "the rest": 3}, "shares_of_the_highest_filled_state_percent": {"V 3d": 61, "O 2p": 36, "P 3p": 1, "the rest": 2}, "shares_of_the_lowest_empty_state_percent": {"V 3d": 80, "O 2p": 17, "the rest": 2}, "other_spins_edge_below_the_valence_band_top_eV": 1.39, "other_spins_edge_above_the_conduction_band_bottom_eV": 0.82, "top_and_bottom_have_opposite_spins": false}, "ground_state": {"method": "r²SCAN+U", "program": "our DFT code", "energy_above_hull_meV_per_atom": 0, "magnetic_order": "ferromagnetic", "kind_of_order_is_decided_in_this_method": false}, "notes_on_the_results": {"notes": ["The highest energy at which K 3p holds most of the states is −12.33 eV, and the next band begins 2.85 eV above that.", "The remaining notes are on the crystal's structure and ground state.", "The magnetic order is undecided, since the lowest states are too close to rank with confidence.", "The gap depends on the order: in r²SCAN+U and on the same k-points, another state, with opposed spins and no net moment, has a gap that is 0.09 eV wider.", "The electrons with a U may settle in several states, and this is the lowest that a search found in this cell."]}, "run_times": {"this_property": ["Our DFT code, r²SCAN+U single point with density of states (64 atoms, 36 k-points, 270-point k-mesh for the density of states, spin-polarised): 12 min on 16 vCPUs (AMD EPYC)."]}}